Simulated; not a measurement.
{"formula": "Y4Zr3O12", "space_group": "P-1", "property": "lattice thermal conductivity", "of": {"temperature_K": 300}, "method": {"name": "the phonons' Boltzmann equation with three-phonon, four-phonon and isotope scattering, and wave-like tunnelling between branches, on forces from r²SCAN", "program": "The DFT code, phono3py 4.13 and FourPhonon 1.3, with our own scripts for the force constants", "known_error": "In our test of r²SCAN near 300 K on 44 crystals that are bonded in three dimensions, it lay typically 13% above single crystals' measured values and 50% above polycrystals', and one in ten was off by a factor of 2."}, "notes": ["The crystal is taken as perfectly ordered, and any mixing of its elements on one kind of site, as in a solid solution, would usually lower the conductivity, and greatly if their masses differ widely.", "The conductivity is a mean over directions, for the perfect lattice as it is at 0 K, whether or not that survives to this temperature.", "The force constants were fitted to the forces in 142 randomly displaced supercells, with Born charges found by perturbation theory with r²SCAN.", "The strongest bonds set the cubic forces' share, which says little of a loosely held atom.", "The carriers' medians are weighted by the heat that each mode carries, and that of the free path needn't be the product of the other two. These medians follow whichever modes still carry the heat, so more scattering can raise them.", "Branches are counted from the lowest at each wavevector.", "The phonons' mesh has 343 wavevectors, and a listed mode's share of the heat is that of all its equivalent wavevectors together. The modes nearest Γ also stand for the longer waves that the mesh misses, so their shares, and those of the lowest frequencies, depend on the mesh.", "Tunnelling between branches is in the conductivity, and is left out of the shares of the heat and of the medians.", "The grains' walls are taken to scatter every phonon. The values by axis within one grain have the bulk crystal's tunnelling.", "An element's sites are numbered in the order in which the structure lists them.", "Wavevectors q are in the reciprocal axes of the conventional cell.", "The remaining notes are on the crystal's structure and ground state.", "The gap in r²SCAN is typically 20 to 30% too narrow, by our tests."], "structure": {"cell": {"a": 6.318, "b": 6.37, "c": 6.552, "alpha": 99.88, "beta": 98.48, "gamma": 99.61}, "sites": [["Y", "2i", 0.3027, 0.1345, 0.6097], ["Y", "2i", 0.3871, 0.6996, 0.8659], ["Zr", "1a", 0, 0, 0], ["Zr", "2i", 0.1518, 0.6025, 0.3301], ["O", "2i", 0.0224, 0.6788, 0.8823], ["O", "2i", 0.0787, 0.9126, 0.3046], ["O", "2i", 0.1716, 0.4303, 0.5746], ["O", "2i", 0.3138, 0.0662, 0.9406], ["O", "2i", 0.4114, 0.8115, 0.5657], ["O", "2i", 0.4137, 0.5837, 0.1795]], "relaxed_in": "r²SCAN", "starting_structure": "a calculated one from the Materials Project"}, "values": {"conductivity_W_per_m_K": 6.4, "conductivity_by_axis_W_per_m_K": {"a": 6.4, "b": 7.2, "c": 5.4}, "principal_conductivities_W_per_m_K": [5.4, 6.4, 7.4], "isotopically_pure_conductivity_W_per_m_K": 6.4, "conductivity_in_100_nm_grains_W_per_m_K": 4.2, "conductivity_by_axis_within_one_100_nm_grain_W_per_m_K": {"a": 4.1, "b": 4.6, "c": 3.6}, "frequency_below_which_heat_is_carried_in_100_nm_grains_cm-1": {"50%": 85, "90%": 227}, "percent_of_heat_by_the_lowest_three_branches_in_100_nm_grains": 67, "lattice_thermal_diffusivity_mm2_per_s": 2.6, "isochoric_heat_capacity_MJ_per_m3_K": 2.45, "heat_carriers": {"median_free_path_nm": 56, "median_speed_km_per_s": 3.6, "median_lifetime_ps": 11, "percent_of_heat_capacity_that_carries_half_the_heat": 0.51}, "frequency_below_which_heat_is_carried_cm-1": {"50%": 65, "90%": 180}, "percent_of_heat_by_frequency_cm-1": {"0 to 50": 32, "50 to 100": 43, "100 to 150": 11, "150 to 200": 6, "200 to 250": 3, "250 to 300": 1, "over 300": 4}, "percent_of_heat_by_branch": {"1": 23, "2": 33, "3": 22, "4": 3, "5": 2, "6": 1, "7 to 57": 16}, "modes_that_carry_the_most_heat": [{"branch": 3, "at": "q = (0, 1/7, 0)", "equivalent_wavevectors": 2, "frequency_cm-1": 57, "speed_km_per_s": 7.2, "lifetime_ps": 22, "percent_of_heat": 3.4}, {"branch": 3, "at": "q = (1/7, 0, 0)", "equivalent_wavevectors": 2, "frequency_cm-1": 55, "speed_km_per_s": 6.9, "lifetime_ps": 19, "percent_of_heat": 2.7}, {"branch": 1, "at": "q = (0, 1/7, 0)", "equivalent_wavevectors": 2, "frequency_cm-1": 31, "speed_km_per_s": 3.9, "lifetime_ps": 58, "percent_of_heat": 2.7}, {"branch": 2, "at": "q = (1/7, 0, 0)", "equivalent_wavevectors": 2, "frequency_cm-1": 32, "speed_km_per_s": 4.1, "lifetime_ps": 51, "percent_of_heat": 2.6}, {"branch": 2, "at": "q = (1/7, −1/7, 0)", "equivalent_wavevectors": 2, "frequency_cm-1": 39, "speed_km_per_s": 3.9, "lifetime_ps": 55, "percent_of_heat": 2.4}, {"branch": 2, "at": "q = (0, 1/7, 0)", "equivalent_wavevectors": 2, "frequency_cm-1": 33, "speed_km_per_s": 4.2, "lifetime_ps": 44, "percent_of_heat": 2.4}, {"branch": 2, "at": "q = (0, 0, 1/7)", "equivalent_wavevectors": 2, "frequency_cm-1": 30, "speed_km_per_s": 3.9, "lifetime_ps": 52, "percent_of_heat": 2.3}, {"branch": 2, "at": "q = (1/7, 0, −1/7)", "equivalent_wavevectors": 2, "frequency_cm-1": 41, "speed_km_per_s": 4.0, "lifetime_ps": 50, "percent_of_heat": 2.3}], "heat_capacity_weighted_anharmonic_linewidth_percent_of_frequency": 2.1, "cubic_forces_at_classical_thermal_displacements_percent_of_harmonic": 13, "four_phonon_percent_of_heat_carrying_phonons_scattering": 3, "tunnelling_percent_of_conductivity": 9}, "ground_state": {"method": "r²SCAN", "program": "dft", "energy_above_hull_meV_per_atom": 0, "magnetic_order": "none"}, "notes_on_the_results": {"notes": ["The direction of the lowest principal value lies 4° from c.", "The conductivity would be 3% higher without four-phonon scattering, and unchanged in the relaxation-time approximation.", "Our own correction for the longest sound waves, which phono3py's mesh samples poorly, gives 17% of the conductivity.", "Tunnelling isn't calculated again for the mean values without four-phonon scattering, with one isotope of each element and in grains, but is held at 0.58 W/(m K).", "By the fitted force constants, the lowest optical mode at Γ is 118 cm⁻¹, with 47% of its kinetic energy on O (40% on O1), 35% on Zr (19% on Zr1 and 16% on Zr2) and 18% on Y (11% on Y1); and the lowest mode of the waves that double the cell, at q = (1/2, 0, 1/2), is 74 cm⁻¹, with 40% of its kinetic energy on Zr (40% on Zr2), 30% on Y (20% on Y2 and 10% on Y1) and 30% on O (11% on O1).", "A separate calculation of its harmonic spectrum, by frozen waves, found no imaginary mode at its own wavevectors."]}, "run_times": {"this_property": ["Drawing of randomly displaced supercells: 3 s on 4 vCPUs (AMD EPYC).", "r²SCAN single point, 120 runs: from 7 s (95 atoms, 2 k-points) to 26 s (95 atoms, 2×2×2 k-mesh) on 16 vCPUs (AMD EPYC), summing to 24 min.", "r²SCAN single point, 26 runs: from 17 s to 21 s (both of those: 57 atoms, 4 k-points) on 4 vCPUs (AMD EPYC), summing to 8.6 min.", "r²SCAN DFPT permittivity and Born charges with their ground state (19 atoms, 48 k-points, further k-points of its own for the field's response): 25 s on 4 vCPUs (AMD EPYC 9R45).", "phono3py and FourPhonon, phonon Boltzmann transport with three-phonon scattering and randomly sampled four-phonon processes, after a fit of force constants to given forces (19 atoms, 343 three-phonon q-points): 15 min on 16 vCPUs (AMD EPYC).", "Together these used 11 vCPU-hours."]}}